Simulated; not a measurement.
{"formula": "La3Pt3In8", "space_group": "C2/m", "property": "electric field gradients and quadrupole couplings", "method": {"name": "r²SCAN", "program": "dft", "known_error": "These runs use's own PAW data, which differ from the ground state's."}, "notes": ["The gradients are for atoms at rest. Vzz is the tensor's principal value of largest size. A coupling is the size of eQVzz/h, for the isotope's tabulated quadrupole moment Q (Stone, IAEA, INDC(NDS)-0833, 2021). A site's number counts its element's sites in the structure's order.", "Spin–orbit coupling is left out, which can move the gradients at and beside Pt and In. In our tests it moved some heavy elements' by next to nothing, and Bi's in Bi₂Se₃ by over half."], "caution": "Some of these results are doubtful; see the notes after them.", "structure": {"cell": {"a": 17.267, "b": 4.771, "c": 9.845, "beta": 124.76}, "sites": [["La", "2a", 0, 0, 0], ["La", "4i", 0.2844, 0, 0.2862], ["Pt", "2c", 0, 0, 0.5], ["Pt", "4i", 0.351, 0, 0.7053], ["In", "4i", 0.138, 0, 0.841], ["In", "4i", 0.154, 0, 0.4375], ["In", "4i", 0.3478, 0, 0.9739], ["In", "4i", 0.4928, 0, 0.6594]], "relaxed_in": "r²SCAN", "starting_structure": "a calculated one from the Alexandria database"}, "values": {"sites": {"La1": {"Vzz_1e21_V_per_m2": 10.7, "asymmetry": 0.62, "isotope": "139La", "quadrupole_coupling_size_MHz": 53.3, "highest_NQR_line_MHz": 11.0}, "La2": {"Vzz_1e21_V_per_m2": -4.5, "asymmetry": 0.99, "isotope": "139La", "quadrupole_coupling_size_MHz": 22.4, "highest_NQR_line_MHz": 4.3}, "Pt1": {"Vzz_1e21_V_per_m2": -6.0, "asymmetry": 0.57, "Vzz_axis": "at 25° to its shortest bond (to In)"}, "Pt2": {"Vzz_1e21_V_per_m2": 9.09, "asymmetry": 0.56, "Vzz_axis": "towards a neighbouring In"}, "In1": {"Vzz_1e21_V_per_m2": -9.01, "asymmetry": 0.37, "isotope": "115In", "quadrupole_coupling_size_MHz": 168, "highest_NQR_line_MHz": 27.7}, "In2": {"Vzz_1e21_V_per_m2": 11.1, "asymmetry": 0.03, "isotope": "115In", "quadrupole_coupling_size_MHz": 208, "highest_NQR_line_MHz": 34.6}, "In3": {"Vzz_1e21_V_per_m2": 6.98, "asymmetry": 0.8, "isotope": "115In", "quadrupole_coupling_size_MHz": 130, "highest_NQR_line_MHz": 20.6}, "In4": {"Vzz_1e21_V_per_m2": -8.57, "asymmetry": 0.64, "isotope": "115In", "quadrupole_coupling_size_MHz": 160, "highest_NQR_line_MHz": 25.7}}}, "ground_state": {"method": "r²SCAN", "program": "dft", "energy_above_hull_meV_per_atom": 59, "magnetic_order": "none"}, "notes_on_the_results": {"notes": ["By Löwdin's projections in the DFT code, Pt1's d orbitals hold 9.08 electrons, and dxy + dx²−y² − (dxz + dyz)/2 − dz² is 0.00, with z along the axis of Vzz; Pt2's d orbitals hold 9.05 electrons, and dxy + dx²−y² − (dxz + dyz)/2 − dz² is −0.03, with z along the axis of Vzz. These counts move charge from anions to cations, so they compare only between sites with like neighbours, and to about 0.03 electron. A positive imbalance makes Vzz more positive, but uneven p orbitals, which aren't counted, often outweigh it.", "The gradient at Pt1 and Pt2 is what is left of large parts that cancel.", "At La1, La2, In1, In2, In3 and In4, a coarser mesh of k-points may change the gradient by up to a quarter, or by 0.04 × 10²¹ V/m² where it is small.", "We haven't compared a gradient at Pt1 and Pt2 with measurement, so the known error doesn't cover it.", "Where the asymmetry is near 1, Vzz's sign and axis say little."]}, "run_times": {"this_property": ["r²SCAN single point with electric field gradients (14 atoms, 675 k-points): 64 s on 16 vCPUs (Intel Xeon).", "r²SCAN single point with electric field gradients on a coarser k-mesh as a check (14 atoms, 288 k-points): 2.2 min on 4 vCPUs (Intel Xeon).", "r²SCAN single point (14 atoms, 288 k-points): 22 s on 16 vCPUs (AMD EPYC).", "Together these used 32 vCPU-minutes."]}}